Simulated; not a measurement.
{"formula": "Ti2IrTe6", "space_group": "C2/m", "property": "electric field gradients and quadrupole couplings", "method": {"name": "r²SCAN+rVV10", "program": "dft", "known_error": "These runs use's own PAW data, which differ from the ground state's."}, "notes": ["The gradients are for atoms at rest. Vzz is the tensor's principal value of largest size. A coupling is the size of eQVzz/h, for the isotope's tabulated quadrupole moment Q (Stone, IAEA, INDC(NDS)-0833, 2021). A site's number counts its element's sites in the structure's order.", "Spin–orbit coupling is left out, which can move the gradients at and beside Ir and Te. In our tests it moved some heavy elements' by next to nothing, and Bi's in Bi₂Se₃ by over half."], "caution": "Some of these results are doubtful; see the notes after them.", "values": {"sites": {"Ti": {"Vzz_1e21_V_per_m2": -4.27, "asymmetry": 0.28, "isotope": "49Ti", "quadrupole_coupling_size_MHz": 25.5, "highest_NQR_line_MHz": 5.43}, "Ir": {"Vzz_1e21_V_per_m2": 10.3, "asymmetry": 0.17, "Vzz_axis": "at 72° to its shortest bond (to Te)", "isotope": "191Ir", "quadrupole_coupling_size_MHz": 203, "highest_NQR_line_MHz": 102}, "Te1": {"Vzz_1e21_V_per_m2": 37.9, "asymmetry": 0.45}, "Te2": {"Vzz_1e21_V_per_m2": -17.4, "asymmetry": 0.4}, "Te3": {"Vzz_1e21_V_per_m2": -35.8, "asymmetry": 0.19}}}, "structure": {"cell": {"a": 17.195, "b": 3.797, "c": 8.069, "beta": 112.13}, "sites": [["Ti", "4i", 0.3446, 0, 0.6905], ["Ir", "2a", 0, 0, 0], ["Te", "4i", 0.1685, 0, 0.0784], ["Te", "4i", 0.1652, 0, 0.5678], ["Te", "4i", 0.4913, 0, 0.229]], "relaxed_in": "r²SCAN+rVV10", "starting_structure": "a calculated one from the Alexandria database"}, "ground_state": {"method": "r²SCAN+rVV10", "program": "dft", "energy_above_hull_meV_per_atom": 45, "magnetic_order": "none"}, "notes_on_the_results": {"notes": ["By Löwdin's projections in the DFT code, Ir's d orbitals hold 8.10 electrons, and dxy + dx²−y² − (dxz + dyz)/2 − dz² is 0.00, with z along the axis of Vzz. These counts move charge from anions to cations, so they compare only between sites with like neighbours, and to about 0.03 electron. A positive imbalance makes Vzz more positive, but uneven p orbitals, which aren't counted, often outweigh it.", "The gradient at Ir is less sure than the known error says.", "At Ti, Te1, Te2 and Te3, a coarser mesh of k-points may change the gradient by up to a quarter, or by 0.04 × 10²¹ V/m² where it is small."]}, "run_times": {"this_property": ["r²SCAN+rVV10 single point with electric field gradients (9 atoms, 1,800 k-points): 87 s on 16 vCPUs (Intel Xeon).", "r²SCAN+rVV10 single point with electric field gradients on a coarser k-mesh as a check (9 atoms, 784 k-points): 2.3 min on 4 vCPUs (Intel Xeon).", "r²SCAN+rVV10 single point (9 atoms, 405 k-points): 24 s on 16 vCPUs (AMD EPYC).", "Together these used 39 vCPU-minutes."]}}